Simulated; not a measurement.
{"formula": "Sn", "space_group": "P6_3/mmc", "property": "optical response and colour of a metal", "method": {"name": "r²SCAN", "program": "dft", "known_error": "In our tests on 21 metals, its reflectance near 633 nm missed the measured one by 4 percentage points in the median, but by 19 to 28 in copper, TiN and AuAl₂, and in an earlier test by 38 in VN."}, "notes": ["The spectrum is that of independent particles, without local fields or spin–orbit coupling. The free electrons' damping isn't calculated, but taken as 0.1 eV. The transitions between bands are smeared by 0.1 eV, and their lifetimes, which would smooth peaks and dips, are left out.", "A reflectance is a flat surface's at normal incidence, and the colour is that of its mirror reflection in daylight. They and ε are means over polarisations. The film is free-standing and has that mean ε, and the sunlight is AM1.5G. The sphere is far smaller than the wavelength, and a value for a range is a mean over photon energy.", "The lowest plasmon is taken as the first energy at which ε₁ rises through zero with an ε₂ under 2, or under 5 if that zero is sharp. The strongest peak of energy loss can lie far higher. Over 8 eV ε₁ often grazes zero, so the plasmon can be many eV wide, and another zero could have counted. Its energy hasn't been tested against measurement.", "The remaining notes are on the crystal's structure and ground state.", "r²SCAN puts grey tin, the reference for Sn, about 0.1 eV per atom too far below white tin, the metal (against the real difference in Mehl et al., arXiv:2010.07168). So a metal's formation energy can be about 0.1 eV too high for each Sn atom, as our fit to measured intermetallics also finds, with a wide scatter. That changes its energy above the hull only where elemental Sn is a competing phase."], "caution": "The crystal's structure or ground state is in some doubt; see the notes after the results.", "structure": {"cell": {"a": 3.367, "c": 11.06}, "sites": [["Sn", "2a", 0, 0, 0], ["Sn", "2c", "1/3", "2/3", 0.25]], "relaxed_in": "r²SCAN", "starting_structure": "a calculated one from the Open Quantum Materials Database"}, "values": {"unscreened_plasma_energy_of_free_electrons_eV": 9.98, "least_unscreened_plasma_energy_over_polarisations_eV": 9.86, "polarisation_of_plasmon_and_onset": "none, as they are those of the mean ε", "lowest_plasmon_eV": 13.38, "interband_onset_eV": null, "reflectance_percent": {"450 nm": 89, "550 nm": 88, "633 nm": 86, "650 nm": 86}, "permittivity_at_633_nm": {"ε1": -45, "ε2": 27}, "interband_ε2": {"0.5 eV": 104, "0.75 eV": 89, "1 eV": 83, "1.25 eV": 60, "1.5 eV": 36, "2 eV": 24, "3 eV": 6.2, "5 eV": 1.3}, "plasmonic_quality_−ε1/ε2_at_633_nm": 1.7, "colour_CIELAB": {"L*": 95, "a*": 0, "b*": -1, "C*": 1}, "sunlight_absorbed_by_an_opaque_piece_percent": 12, "daylight_through_a_10_nm_film_percent": 9, "width_of_hyperbolic_range_eV": 0.0, "absorption_of_a_small_sphere_in_water_um2_per_um3": {"400 to 700 nm": 3.5, "700 to 1350 nm": 1.0}, "mean_interband_ε2_from_800_to_2500_nm": 75}, "ground_state": {"method": "r²SCAN", "program": "dft", "energy_above_hull_meV_per_atom": 247, "magnetic_order": "none"}, "notes_on_the_results": {"notes": ["The free electrons' plasma energy is 9.98 eV (9.9 across c and 10.2 along c). With the transitions between bands, the lowest plasmon lies at 13.38 eV, where the mean ε₁ rises through zero and ε₂, with the free electrons' part, is 0.13.", "The mean ε₂ of the transitions between bands is already over 1 at 0.3 eV, the lowest energy that is looked at, so no onset is given. A clear window, in which it stays under 1 just above the plasmon, is looked for only where the plasmon lies under 5 eV.", "At 633 nm, depending on the polarisation, it reflects 88% across c and 83% along c, a contrast of 5 points.", "The absorption of a small sphere of it in water has no strong, clear peak between 0.5 and 5 eV, but rises to 42 μm² per μm³ by 5 eV. The sphere's plasmon needs ε₁ near −3.5 and a small ε₂.", "The remaining notes are on the crystal's structure and ground state.", "Another structure of this formula, a measured one (COD 9008568) in space group Fd-3m, lies 247 meV per atom below the crystal."]}, "run_times": {"this_property": ["r²SCAN single point with independent-particle optics (4 atoms, 676 k-points, 63 bands, k·p interpolation between the k-points): 39 s on 4 vCPUs (Intel Xeon)."]}}